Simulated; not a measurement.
{"formula": "LaMgGa2", "space_group": "Pnma", "property": "orbital make-up of the electronic states", "method": {"name": "r²SCAN, with Löwdin's projections of the states", "program": "our DFT code", "known_error": "In our tests on 61 crystals, our DFT code and VASP agreed within 0.05 eV on a centre and 1 point on a share nine times in ten, but another choice of orbitals often changes a share by 10 to 60% of itself, and typically moves a centre by 0.1 eV, or by 0.3 for an early metal's d and 0.7 for a metal's p."}, "notes": ["Our DFT code projects the states on free atoms' orbitals, made orthogonal by Löwdin's method, and our own script averages over energy, so counts and shares are approximate.", "A shell's centre is the mean energy of the middle 80% of its filled states, over all its element's atoms, and its marks are the means around their 10% and 90% points. Its count includes its share of the bonds, so a formally empty shell has one too.", "Energies are from the Fermi level, and states are counted down to −12 eV, or −17 for La 5d, Ga 4s and Ga 4p. A shell may have gaps between its marks, so its centre is a mean and needn't be a level. Weight in a distant band can pull a mark far out, and the centre too.", "Densities of states are of both spins, and are converged to about 5%, except beside narrow peaks and in dips. Those at the Fermi level are averaged over about 0.1 eV, so beside a steep edge they take in its tail.", "The rest of the states lies in shells that aren't named, such as most elements' outer s, or in no orbital, as between the atoms. Most metals' empty p shells aren't projected on, so their neighbours' counts and shares take in part of that weight.", "The d shell of La is wide enough to take in part of the neighbours' states, so its weight in the filled states and at the Fermi level can be too high.", "The f shell of La is empty in the free atom, so its count is mixed in from other states, and its weight in the filled states and at the Fermi level depends much on the projection."], "values": {"filled_shells": {"La 5d": {"electrons_per_atom": 2.2, "centre_eV": -1.58, "lower_mark_eV": -5.8, "upper_mark_eV": -0.3}, "La 4f": {"electrons_per_atom": 0.1, "centre_eV": -1.17, "lower_mark_eV": -4.1, "upper_mark_eV": -0.2}, "Ga 4s": {"electrons_per_atom": 1.2, "centre_eV": -6.2, "lower_mark_eV": -8.3, "upper_mark_eV": -2.6}, "Ga 4p": {"electrons_per_atom": 2.6, "centre_eV": -2.0, "lower_mark_eV": -5.8, "upper_mark_eV": -0.5}}, "states_at_the_fermi_level_per_eV_per_atom": 0.43, "mean_states_per_eV_per_atom_in_ranges_from_the_fermi_level": {"−1.5 to 0 eV": 0.71, "−0.3 to 0 eV": 0.46, "0 to 0.3 eV": 0.39, "0 to 1.5 eV": 0.36}, "shares_at_the_fermi_level_percent": {"La 5d": 46, "Ga 4p": 41, "La 4f": 4, "Ga 4s": 2, "the rest": 6}, "states_at_the_fermi_level_per_eV_per_atom_of_its_element": {"La 5d": 0.8, "La 4f": 0.075, "Ga 4s": 0.014, "Ga 4p": 0.36}}, "structure": {"cell": {"a": 7.311, "b": 4.418, "c": 11.692}, "sites": [["La", "4c", 0.1363, 0.25, 0.1423], ["Mg", "4c", 0.1344, 0.25, 0.4423], ["Ga", "4c", 0.0325, 0.25, 0.6675], ["Ga", "4c", 0.1833, 0.25, 0.8573]], "relaxed_in": "r²SCAN", "starting_structure": "a calculated one from the Alexandria database"}, "ground_state": {"method": "r²SCAN", "program": "our DFT code", "energy_above_hull_meV_per_atom": 29, "magnetic_order": "none"}, "notes_on_the_results": {"notes": ["Within 1.5 eV of the Fermi level the density of states, per eV and atom and averaged over about 0.1 eV, is highest (0.92) at −0.60 eV. It stays above half of that from −1.58 to −0.18 eV, which reaches beyond those 1.5 eV. Within 1.5 eV of the Fermi level it is lowest (0.19) at +0.85 eV."]}, "run_times": {"this_property": ["Our DFT code, r²SCAN single point with density of states (16 atoms, 120 k-points, 810-point k-mesh for the density of states): 93 s on 16 vCPUs (Intel Xeon)."]}}